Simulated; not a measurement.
{"material": "amorphous SiO₂/largely crystalline HfO₂ with an oxide layer of 75% Ti and 25% Ge", "family": "dipole layers between amorphous silica and largely crystalline hafnia", "design": {"dopant": "Ti", "codopant": "Ge", "share": 25}, "added_cations_1e14_per_cm2": {"Ge": 1.81, "Ti": 5.44}, "method": "Learned potentials made this structure. NEP89 quenched the two films, and PET-MAD relaxed them, and then, with every mass set to 25 u, melted the middle of the stack at 5000 K, held it at 3200 K for 4.5 ps, cooled it to 1400 K in 9 ps and then to 100 K, and relaxed it. r²SCAN at 500 eV (PAW, Γ point, dipole correction) then relaxed it for up to 12 steps, towards 0.12 eV/Å. Atoms tagged 0 stayed where the potentials put them, and those tagged 2 moved as one body. The undoped stacks' and crystalline oxides' values were calculated beforehand in the DFT code, with the same PAW files. A threshold shift is the vacuum step of a blank, which is the same stack with a layer of HfO₂, less this stack's.", "check_against_measurements": "This method missed its check: for six elements, differences between mean shifts were 0.32 V off, where 0.25 was allowed and predicting no change gives 0.44. That supports a large change's direction, and not its size. The other quantities are unchecked. No measured shift was compared for Ge. Measured with Ti alone, in other stacks: about +0.25 V for 1 nm of its oxide (Maeng et al., Applied Physics Letters 96, 082905, 2010).", "limits": "There is no silicon channel, gate metal or fixed charge, and the layer was put at the interface by hand. The potentials have no explicit long-range electrostatics. PET-MAD's energies favour large dipoles more than r²SCAN's do, so it probably exaggerates differences between layers. The slab's free faces can set its gap. The melt's height is fixed by an assumed volume for each oxide, which the added thickness mostly repeats.", "note": "This is one small glass. Its step scatters from glass to glass by 0.6 to 1.2 V, depending on the layer, so only the mean of many is a prediction. A state's shares are as the DFT code divides it among the atoms, and another division would give other shares.", "zero_of_the_shifts": "The blank only adds HfO₂ to HfO₂, which should shift nothing, yet its vacuum step lies 0.26 ± 0.05 V from that of the stack with no layer, for an unknown cause. So the zero of these shifts is unsure by about that much, and those from the blank were mostly more negative than the measured ones. This layer's mean shift is negative from the blank and positive from the stack with no layer, so the calculation doesn't show which way it moves a threshold.", "threshold_shift_of_all_cells_V": {"mean": -0.078, "standard_error": 0.054, "cells": 124, "mean_from_the_stack_with_no_layer": 0.187}, "r2SCAN": {"vacuum_step_hafnia_less_silica_eV": -2.196, "slab_gap_eV": 3.106, "highest_filled_state_shares": {"O": 0.95, "Si": 0.03, "Hf": 0.0, "Ti": 0.02, "Ge": 0.0}, "lowest_empty_state_shares": {"O": 0.2, "Si": 0.0, "Hf": 0.03, "Ti": 0.76, "Ge": 0.01}, "threshold_shift_V": 0.778, "largest_force_left_eV_per_angstrom": 0.108, "dopants": {"Ge": {"effective_coordination_number": 3.97, "oxygen_bond_angstrom": 1.758, "share_of_its_oxygens_on_Si": 0.12, "share_of_its_oxygens_on_Hf": 0.62}, "Ti": {"effective_coordination_number": 4.46, "oxygen_bond_angstrom": 1.876, "share_of_its_oxygens_on_Si": 0.39, "share_of_its_oxygens_on_Hf": 0.43}}, "Si_O_Si_bridges": 41, "oxygens_on_one_Si": 14, "O_O_bonds": 0}, "structure_from_the_learned_potentials": {"cell_angstrom": [10.5, 10.5, 29.0], "elements": "O O O O O O Si O O O O O Si Si O O Si O O Si O O Si Si O O O Si O Si Si O O O O O Si O O O Si O O Si Si Si O Si Si Si Si Si O O Si Si O O O O O Si O O Si O O O O O O O Hf O Hf Hf O Hf Hf Hf O Hf O O O O O O O Hf Hf O Hf Hf O O O O Hf O O O Hf O O O O Hf O O O O O Hf O O O Hf Hf Hf O Hf O O O Hf Hf O O O O O O O O O O Hf Hf O O O Hf O O Ti O O O O O Ti Ti O Ge O O O O Ti O Ti O O Ge O O Ti", "tags": "110111010000111101000011111101010110011010100010111110011111100110000001211121212222122121212111212211212112111221112111122221221122122221211122111111111111111111111111", "positions_angstrom": [[9.728, 3.218, 11.009], [6.046, 1.894, 13.607], [5.738, 10.232, 6.299], [7.404, 4.012, 14.325], [5.022, 4.137, 13.002], [4.004, 1.387, 10.832], [6.43, 6.566, 7.528], [0.864, 5.329, 11.138], [1.25, 0.537, 7.412], [0.655, 1.933, 5.292], [3.642, 8.702, 6.738], [6.142, 5.999, 9.049], [6.458, 3.453, 13.157], [4.988, 6.64, 10.042], [10.057, 1.251, 9.049], [5.857, 10.132, 10.099], [0.728, 7.141, 7.928], [2.044, 2.004, 9.569], [9.621, 7.134, 5.382], [8.644, 1.46, 8.267], [10.139, 5.967, 7.686], [3.02, 0.403, 5.619], [4.106, 5.382, 12.587], [2.397, 1.64, 11.102], [7.885, 8.465, 11.18], [7.012, 0.086, 18.558], [9.886, 7.207, 11.993], [0.468, 3.904, 11.771], [0.461, 9.756, 5.187], [6.386, 9.092, 11.258], [0.999, 1.764, 8.449], [4.216, 5.55, 10.966], [2.16, 6.698, 7.276], [0.774, 7.355, 9.531], [7.194, 3.473, 11.715], [4.944, 6.432, 6.813], [1.363, 0.512, 5.796], [7.838, 2.441, 9.304], [8.101, 1.067, 11.543], [7.773, 0.113, 8.041], [4.344, 0.139, 9.782], [8.379, 9.39, 5.87], [7.082, 0.595, 15.384], [7.14, 9.61, 6.927], [4.124, 10.233, 6.677], [3.674, 7.267, 7.448], [8.591, 5.786, 16.484], [10.28, 2.947, 6.277], [0.699, 6.956, 11.096], [8.66, 8.073, 12.58], [2.57, 9.373, 11.716], [8.236, 2.545, 10.883], [10.479, 4.047, 13.356], [0.056, 8.493, 7.333], [9.87, 8.713, 5.88], [5.74, 1.524, 15.195], [1.725, 0.299, 11.747], [1.807, 7.942, 11.776], [8.807, 1.358, 20.217], [0.701, 7.552, 17.432], [7.895, 7.272, 13.778], [9.252, 5.818, 6.33], [8.962, 2.128, 6.815], [5.485, 7.761, 11.071], [10.045, 2.828, 14.4], [9.746, 4.379, 5.686], [3.961, 7.389, 9.043], [6.796, 8.162, 7.591], [7.65, 5.815, 6.735], [4.055, 0.388, 8.17], [0.745, 3.134, 7.592], [3.289, 9.505, 10.263], [5.255, 6.687, 22.283], [2.904, 7.705, 15.2], [8.24, 0.142, 17.008], [7.476, 3.918, 16.366], [5.254, 2.803, 23.756], [7.151, 8.922, 19.679], [3.504, 4.099, 23.386], [0.029, 0.55, 19.38], [1.755, 2.803, 23.759], [7.006, 9.35, 23.384], [0.005, 0.32, 21.998], [7.004, 2.849, 21.802], [5.685, 2.855, 16.111], [5.257, 8.055, 23.754], [5.254, 10.495, 23.808], [9.191, 1.639, 13.839], [3.503, 2.848, 21.802], [3.36, 5.873, 19.325], [3.505, 9.349, 23.384], [3.383, 4.158, 15.433], [7.002, 4.099, 23.386], [0.045, 4.211, 19.992], [7.885, 2.222, 17.527], [1.878, 1.339, 20.196], [3.505, 0.321, 21.995], [6.866, 7.399, 18.476], [8.753, 6.685, 22.284], [0.008, 8.1, 21.798], [10.236, 5.743, 18.758], [9.245, 9.372, 19.261], [0.005, 9.347, 23.385], [5.309, 2.066, 20.106], [3.506, 5.572, 21.997], [3.318, 6.098, 17.292], [4.196, 4.063, 18.306], [1.754, 6.685, 22.282], [4.365, 0.699, 15.532], [2.185, 4.189, 19.853], [6.774, 4.242, 18.376], [8.755, 8.054, 23.755], [8.754, 10.496, 23.813], [7.248, 2.44, 19.421], [2.395, 2.059, 17.394], [1.283, 9.406, 19.658], [0.006, 2.847, 21.804], [7.247, 7.31, 15.656], [0.027, 7.755, 19.505], [3.422, 2.525, 19.457], [2.32, 9.724, 16.768], [5.256, 1.436, 22.284], [3.506, 8.098, 21.8], [1.754, 5.245, 23.81], [5.254, 5.245, 23.811], [7.13, 5.737, 19.584], [1.755, 1.435, 22.286], [8.756, 2.804, 23.759], [5.6, 8.385, 15.409], [5.2, 6.09, 20.185], [8.751, 5.245, 23.812], [7.003, 5.571, 21.997], [1.703, 6.718, 20.226], [7.008, 8.1, 21.799], [1.754, 8.053, 23.753], [7.007, 0.323, 21.996], [1.756, 10.494, 23.812], [3.435, 9.523, 19.914], [0.004, 4.099, 23.388], [10.215, 0.695, 17.361], [5.321, 9.36, 20.294], [8.674, 7.0, 20.262], [8.757, 1.436, 22.287], [0.002, 5.571, 21.998], [1.089, 2.585, 14.977], [1.808, 4.53, 14.659], [6.367, 9.764, 12.739], [9.459, 3.286, 15.862], [8.306, 8.764, 16.406], [3.573, 9.412, 12.974], [1.013, 4.336, 17.047], [0.599, 2.607, 16.969], [4.306, 8.22, 14.173], [1.775, 2.914, 11.881], [4.421, 4.771, 16.665], [3.929, 0.511, 18.568], [4.687, 6.677, 13.352], [5.945, 5.516, 16.218], [3.414, 8.001, 18.68], [2.485, 7.902, 16.92], [8.514, 4.14, 20.119], [10.421, 5.873, 16.81], [0.792, 5.938, 15.189], [2.593, 5.126, 13.131], [3.303, 0.613, 16.914], [0.086, 2.655, 18.804], [9.051, 9.514, 13.263], [7.878, 0.386, 13.215]]}, "structure_after_r2SCAN": {"cell_angstrom": [10.5, 10.5, 29.0], "elements": "O O O O O O Si O O O O O Si Si O O Si O O Si O O Si Si O O O Si O Si Si O O O O O Si O O O Si O O Si Si Si O Si Si Si Si Si O O Si Si O O O O O Si O O Si O O O O O O O Hf O Hf Hf O Hf Hf Hf O Hf O O O O O O O Hf Hf O Hf Hf O O O O Hf O O O Hf O O O O Hf O O O O O Hf O O O Hf Hf Hf O Hf O O O Hf Hf O O O O O O O O O O Hf Hf O O O Hf O O Ti O O O O O Ti Ti O Ge O O O O Ti O Ti O O Ge O O Ti", "tags": "110111010000111101000011111101010110011010100010111110011111100110000001211121212222122121212111212211212112111221112111122221221122122221211122111111111111111111111111", "positions_angstrom": [[9.999, 3.349, 10.902], [6.441, 2.103, 13.543], [5.738, 10.232, 6.299], [7.841, 4.172, 14.257], [5.406, 4.351, 13.044], [4.134, 1.502, 10.742], [6.43, 6.566, 7.528], [1.141, 5.456, 11.148], [1.25, 0.537, 7.412], [0.655, 1.933, 5.292], [3.642, 8.702, 6.738], [6.142, 5.999, 9.049], [6.842, 3.666, 13.107], [5.063, 6.741, 10.031], [10.06, 1.236, 9.047], [5.998, 10.268, 10.082], [0.728, 7.141, 7.928], [2.054, 1.982, 9.562], [9.621, 7.134, 5.382], [8.644, 1.46, 8.267], [10.139, 5.967, 7.686], [3.02, 0.403, 5.619], [4.42, 5.54, 12.635], [2.544, 1.719, 11.068], [8.037, 8.56, 11.141], [7.615, 0.243, 18.407], [10.031, 7.256, 11.959], [0.722, 4.022, 11.723], [0.461, 9.756, 5.187], [6.549, 9.217, 11.219], [0.999, 1.764, 8.449], [4.383, 5.671, 11.026], [2.16, 6.698, 7.276], [0.838, 7.415, 9.517], [7.514, 3.696, 11.644], [4.944, 6.432, 6.813], [1.363, 0.512, 5.796], [7.934, 2.522, 9.294], [8.386, 1.256, 11.554], [7.773, 0.113, 8.041], [4.463, 0.212, 9.756], [8.379, 9.39, 5.87], [7.461, 0.794, 15.312], [7.14, 9.61, 6.927], [4.124, 10.233, 6.677], [3.674, 7.267, 7.448], [9.068, 6.004, 16.44], [10.28, 2.947, 6.277], [0.868, 7.061, 11.086], [8.842, 8.174, 12.528], [2.744, 9.474, 11.744], [8.493, 2.703, 10.815], [10.75, 4.142, 13.307], [0.056, 8.493, 7.333], [9.87, 8.713, 5.88], [6.156, 1.767, 15.134], [1.913, 0.401, 11.795], [1.941, 8.069, 11.779], [9.39, 1.622, 20.139], [1.262, 7.814, 17.358], [8.109, 7.433, 13.783], [9.252, 5.818, 6.33], [8.962, 2.128, 6.815], [5.629, 7.903, 10.981], [10.446, 2.901, 14.343], [9.746, 4.379, 5.686], [3.961, 7.389, 9.043], [6.796, 8.162, 7.591], [7.65, 5.815, 6.735], [4.055, 0.388, 8.17], [0.745, 3.134, 7.592], [3.454, 9.569, 10.291], [5.866, 6.966, 22.204], [3.328, 7.92, 15.14], [8.771, 0.404, 16.839], [7.97, 4.143, 16.284], [5.865, 3.082, 23.678], [7.763, 9.159, 19.573], [4.115, 4.378, 23.308], [0.612, 0.81, 19.314], [2.366, 3.083, 23.68], [7.617, 9.629, 23.305], [0.616, 0.599, 21.919], [7.616, 3.128, 21.723], [6.147, 3.082, 16.079], [5.868, 8.334, 23.676], [5.865, 10.774, 23.73], [9.597, 1.66, 13.89], [4.114, 3.127, 21.723], [3.967, 6.144, 19.254], [4.116, 9.628, 23.305], [3.796, 4.345, 15.42], [7.613, 4.378, 23.308], [0.644, 4.487, 19.918], [8.371, 2.45, 17.46], [2.454, 1.633, 20.13], [4.116, 0.6, 21.916], [7.46, 7.639, 18.35], [9.364, 6.964, 22.206], [0.619, 8.379, 21.719], [10.823, 5.998, 18.677], [9.861, 9.636, 19.257], [0.616, 9.626, 23.307], [5.91, 2.322, 20.043], [4.117, 5.851, 21.919], [3.85, 6.333, 17.227], [4.756, 4.312, 18.254], [2.365, 6.964, 22.203], [4.769, 0.969, 15.428], [2.762, 4.466, 19.796], [7.322, 4.5, 18.323], [9.366, 8.333, 23.677], [9.365, 10.775, 23.735], [7.841, 2.735, 19.361], [2.876, 2.322, 17.334], [1.9, 9.685, 19.58], [0.617, 3.126, 21.726], [7.634, 7.553, 15.702], [0.642, 8.024, 19.426], [4.009, 2.798, 19.418], [2.856, 9.972, 16.759], [5.867, 1.715, 22.205], [4.117, 8.378, 21.721], [2.365, 5.524, 23.731], [5.865, 5.524, 23.732], [7.735, 5.992, 19.492], [2.366, 1.714, 22.207], [9.367, 3.084, 23.68], [5.969, 8.599, 15.463], [5.815, 6.363, 20.109], [9.362, 5.524, 23.734], [7.614, 5.85, 21.918], [2.307, 6.992, 20.149], [7.619, 8.379, 21.72], [2.365, 8.333, 23.674], [7.618, 0.602, 21.918], [2.367, 10.774, 23.733], [4.067, 9.774, 19.819], [0.615, 4.378, 23.31], [10.74, 0.96, 17.289], [5.95, 9.649, 20.222], [9.272, 7.27, 20.177], [9.368, 1.716, 22.209], [0.613, 5.851, 21.92], [1.515, 2.713, 14.899], [2.161, 4.689, 14.703], [6.589, 9.898, 12.712], [9.906, 3.434, 15.793], [8.804, 9.014, 16.3], [3.807, 9.522, 12.951], [1.467, 4.582, 16.843], [1.07, 2.812, 16.892], [4.743, 8.442, 14.115], [2.022, 3.038, 11.831], [4.898, 4.966, 16.581], [4.498, 0.808, 18.486], [5.024, 6.856, 13.354], [6.422, 5.724, 16.153], [4.046, 8.238, 18.624], [3.043, 8.149, 16.86], [9.106, 4.409, 20.045], [10.903, 6.167, 16.707], [1.153, 6.184, 15.058], [2.922, 5.246, 13.171], [3.791, 0.892, 16.861], [0.641, 2.934, 18.73], [9.29, 9.624, 13.152], [8.166, 0.523, 13.184]]}, "run_times": ["melt and quench of 2 cells with the learned potential PET-MAD, 64 runs (168 atoms): 2,078 to 5,121 s each on 4 vCPUs (AMD EPYC, Intel Xeon).", "r²SCAN relaxation, 128 runs (168 atoms): 101 to 669 s each on 16 vCPUs (AMD EPYC, Intel Xeon).", "HSE06 single point, 4 runs (168 atoms): 376 to 597 s each on 16 vCPUs (AMD EPYC)."]}